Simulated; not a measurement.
{"material": "amorphous SiO₂/largely crystalline HfO₂ with an oxide layer of 50% Sc and 50% Te", "family": "dipole layers between amorphous silica and largely crystalline hafnia", "design": {"dopant": "Sc", "codopant": "Te", "share": 50}, "added_cations_1e14_per_cm2": {"Sc": 3.63, "Te": 3.63}, "method": "Learned potentials made this structure. NEP89 quenched the two films, and PET-MAD relaxed them, and then, with every mass set to 25 u, melted the middle of the stack at 5000 K, held it at 3200 K for 4.5 ps, cooled it to 1400 K in 9 ps and then to 100 K, and relaxed it. r²SCAN at 500 eV (PAW, Γ point, dipole correction) then relaxed it for up to 12 steps, towards 0.12 eV/Å. Atoms tagged 0 stayed where the potentials put them, and those tagged 2 moved as one body. The undoped stacks' and crystalline oxides' values were calculated beforehand in the DFT code, with the same PAW files. A threshold shift is the vacuum step of a blank, which is the same stack with a layer of HfO₂, less this stack's.", "check_against_measurements": "This method missed its check: for six elements, differences between mean shifts were 0.32 V off, where 0.25 was allowed and predicting no change gives 0.44. That supports a large change's direction, and not its size. The other quantities are unchecked. Measured with Sc alone, in other stacks: −0.05 V for a whole film of its oxide, with fixed charge taken out (Adachi et al., ECS Transactions 11(4), 157, 2007). No measured shift was compared for Te.", "limits": "There is no silicon channel, gate metal or fixed charge, and the layer was put at the interface by hand. The potentials have no explicit long-range electrostatics. PET-MAD's energies favour large dipoles more than r²SCAN's do, so it probably exaggerates differences between layers. The slab's free faces can set its gap. The melt's height is fixed by an assumed volume for each oxide, which the added thickness mostly repeats.", "note": "This is one small glass. Its step scatters from glass to glass by 0.6 to 1.2 V, depending on the layer, so only the mean of many is a prediction. A state's shares are as the DFT code divides it among the atoms, and another division would give other shares.", "zero_of_the_shifts": "The blank only adds HfO₂ to HfO₂, which should shift nothing, yet its vacuum step lies 0.26 ± 0.05 V from that of the stack with no layer, for an unknown cause. So the zero of these shifts is unsure by about that much, and those from the blank were mostly more negative than the measured ones.", "threshold_shift_of_all_cells_V": {"mean": -0.511, "standard_error": 0.065, "cells": 126, "mean_from_the_stack_with_no_layer": -0.248}, "r2SCAN": {"vacuum_step_hafnia_less_silica_eV": -1.324, "slab_gap_eV": 3.388, "highest_filled_state_shares": {"O": 0.92, "Si": 0.03, "Hf": 0.0, "Sc": 0.02, "Te": 0.03}, "lowest_empty_state_shares": {"O": 0.46, "Si": 0.01, "Hf": 0.03, "Sc": 0.01, "Te": 0.49}, "threshold_shift_V": -0.571, "largest_force_left_eV_per_angstrom": 0.091, "dopants": {"Sc": {"effective_coordination_number": 5.25, "oxygen_bond_angstrom": 2.094, "share_of_its_oxygens_on_Si": 0.45, "share_of_its_oxygens_on_Hf": 0.55}, "Te": {"effective_coordination_number": 3.22, "oxygen_bond_angstrom": 1.922, "share_of_its_oxygens_on_Si": 0.25, "share_of_its_oxygens_on_Hf": 0.5}}, "Si_O_Si_bridges": 42, "oxygens_on_one_Si": 12, "O_O_bonds": 0}, "structure_from_the_learned_potentials": {"cell_angstrom": [10.5, 10.5, 29.0], "elements": "O O O O Si Si O Si Si Si Si O O Si O O O O Si O O O Si O O O Si Si O Si Si Si Si O O O O Si O O O Si O Si O O O O Si O O O O O O Si Si O Si O O O O O Si O O O O Si O O Hf O O O O O O O O O O O O O O Hf O Hf O Hf O O Hf O O O O O Hf Hf O Hf O O O O O Hf O Hf Hf Hf O Hf O Hf O Hf O O O O O O Hf Hf Hf O Hf O O O Hf Hf Hf O O O O Hf Hf O Sc O O Sc O O O Sc O O Te O Te O Te O Sc Te O O O O", "tags": "1110011010111111010010010010010001010111011110111000001101001110101001011121111211222112221122121211212122222221122212121212111222121121211211121111111111111111111111", "positions_angstrom": [[2.185, 3.096, 10.152], [6.783, 8.89, 13.657], [1.773, 5.884, 13.656], [1.158, 9.436, 7.127], [10.282, 9.322, 7.933], [6.42, 9.271, 12.112], [2.58, 10.243, 13.433], [3.871, 9.848, 6.441], [1.749, 4.784, 12.442], [7.702, 5.45, 6.392], [3.281, 0.456, 9.227], [4.759, 6.504, 11.193], [3.153, 7.946, 14.536], [7.922, 9.192, 14.766], [0.722, 8.79, 15.072], [0.58, 3.686, 12.791], [6.388, 6.367, 6.193], [10.334, 0.016, 11.646], [8.786, 3.986, 8.786], [4.925, 8.612, 6.271], [10.297, 4.306, 9.234], [4.45, 1.598, 8.762], [5.206, 7.167, 6.954], [7.517, 10.484, 11.822], [5.641, 7.363, 8.519], [8.546, 9.056, 5.353], [2.204, 9.283, 14.727], [4.771, 2.083, 7.249], [7.656, 3.997, 5.658], [1.345, 4.405, 9.719], [1.164, 9.407, 5.515], [3.706, 4.853, 7.849], [9.131, 0.048, 5.756], [4.675, 4.56, 9.136], [3.899, 6.18, 6.914], [7.93, 3.464, 10.044], [9.299, 10.493, 7.386], [7.332, 4.469, 11.16], [3.734, 0.584, 10.835], [5.505, 3.561, 14.454], [9.624, 7.906, 7.472], [8.975, 0.358, 12.484], [8.978, 10.168, 13.965], [9.511, 3.415, 13.079], [2.118, 9.168, 11.194], [0.422, 7.996, 5.107], [1.653, 0.522, 9.464], [4.813, 9.469, 12.319], [5.925, 6.974, 10.166], [3.931, 3.467, 7.017], [6.352, 2.299, 7.117], [4.395, 0.877, 6.206], [0.125, 0.099, 5.049], [2.744, 9.601, 5.256], [9.35, 3.507, 14.699], [0.873, 9.997, 10.508], [9.46, 7.758, 5.837], [9.01, 1.961, 12.622], [7.792, 2.586, 6.463], [8.871, 6.288, 5.617], [6.566, 8.361, 10.798], [8.479, 4.478, 12.368], [1.79, 6.463, 16.294], [8.246, 1.367, 5.474], [3.32, 9.956, 12.006], [8.867, 2.793, 7.675], [1.311, 5.419, 11.019], [2.251, 5.004, 8.548], [7.91, 5.144, 7.998], [2.673, 6.439, 14.93], [3.472, 9.816, 8.029], [10.435, 9.154, 9.518], [1.914, 2.394, 18.197], [6.72, 5.799, 16.408], [1.514, 9.536, 23.948], [3.215, 6.025, 20.29], [3.259, 9.612, 20.347], [7.404, 9.753, 16.175], [9.739, 5.602, 16.346], [6.756, 6.038, 23.95], [5.808, 6.029, 20.076], [8.724, 7.781, 18.088], [1.828, 7.786, 22.131], [9.572, 9.541, 23.898], [9.568, 6.045, 23.905], [6.397, 6.312, 13.674], [3.964, 5.477, 15.046], [5.609, 0.788, 23.519], [4.359, 4.296, 21.938], [8.201, 6.042, 22.429], [8.49, 0.794, 18.4], [4.766, 7.817, 19.837], [4.358, 0.789, 21.933], [7.084, 4.29, 22.135], [7.245, 6.01, 18.559], [7.083, 0.79, 22.134], [8.48, 6.139, 20.256], [4.314, 6.048, 23.896], [0.797, 7.915, 18.183], [1.126, 4.399, 18.052], [5.612, 4.29, 23.522], [4.729, 0.829, 19.854], [7.082, 7.79, 22.137], [4.621, 4.338, 19.806], [1.832, 0.788, 22.131], [9.611, 0.79, 21.944], [9.57, 2.54, 23.9], [6.757, 9.54, 23.951], [1.829, 4.292, 22.125], [2.946, 9.538, 22.415], [4.315, 9.541, 23.888], [9.892, 0.824, 19.823], [1.979, 9.504, 18.794], [0.366, 0.788, 23.526], [9.61, 4.292, 21.946], [5.608, 7.789, 23.523], [0.532, 2.578, 19.827], [0.367, 4.289, 23.526], [0.906, 0.622, 18.336], [0.364, 7.787, 23.529], [0.508, 9.485, 20.187], [1.513, 6.035, 23.949], [8.474, 9.435, 20.212], [1.513, 2.542, 23.942], [3.783, 5.154, 18.033], [3.232, 2.602, 19.964], [4.834, 4.212, 16.512], [2.949, 6.04, 22.417], [8.199, 9.54, 22.427], [4.316, 2.541, 23.887], [9.946, 4.278, 19.823], [6.757, 2.54, 23.946], [6.641, 2.764, 16.547], [3.472, 0.493, 18.188], [8.201, 2.54, 22.425], [9.857, 7.775, 19.833], [2.948, 2.541, 22.413], [5.804, 2.498, 19.998], [8.563, 2.535, 20.337], [9.611, 7.787, 21.945], [3.352, 7.946, 18.385], [2.11, 6.198, 18.506], [7.364, 9.523, 18.44], [4.358, 7.788, 21.935], [4.121, 3.315, 10.532], [8.605, 7.696, 15.086], [5.899, 3.912, 11.693], [7.358, 2.58, 18.618], [0.534, 6.052, 19.904], [6.18, 7.796, 18.316], [3.443, 2.881, 16.887], [10.376, 7.54, 16.386], [3.254, 4.167, 12.336], [4.912, 0.951, 15.235], [7.769, 5.863, 14.843], [5.826, 9.605, 19.999], [4.593, 10.216, 16.704], [7.173, 5.92, 10.462], [6.495, 2.016, 14.856], [2.702, 10.096, 16.064], [4.89, 5.326, 12.855], [0.398, 4.103, 15.928], [6.017, 4.283, 18.287], [8.56, 4.301, 18.413], [0.264, 2.456, 16.782], [5.913, 0.599, 17.993]]}, "structure_after_r2SCAN": {"cell_angstrom": [10.5, 10.5, 29.0], "elements": "O O O O Si Si O Si Si Si Si O O Si O O O O Si O O O Si O O O Si Si O Si Si Si Si O O O O Si O O O Si O Si O O O O Si O O O O O O Si Si O Si O O O O O Si O O O O Si O O Hf O O O O O O O O O O O O O O Hf O Hf O Hf O O Hf O O O O O Hf Hf O Hf O O O O O Hf O Hf Hf Hf O Hf O Hf O Hf O O O O O O Hf Hf Hf O Hf O O O Hf Hf Hf O O O O Hf Hf O Sc O O Sc O O O Sc O O Te O Te O Te O Sc Te O O O O", "tags": "1110011010111111010010010010010001010111011110111000001101001110101001011121111211222112221122121211212122222221122212121212111222121121211211121111111111111111111111", "positions_angstrom": [[2.153, 3.161, 10.219], [6.816, 9.152, 13.58], [1.844, 6.167, 13.509], [1.158, 9.436, 7.127], [10.282, 9.322, 7.933], [6.455, 9.445, 12.013], [2.661, 10.599, 13.356], [3.871, 9.848, 6.441], [1.81, 5.003, 12.359], [7.702, 5.45, 6.392], [3.275, 0.494, 9.19], [4.767, 6.656, 11.15], [3.191, 8.287, 14.317], [8.004, 9.483, 14.624], [0.786, 9.184, 14.949], [0.643, 3.914, 12.739], [6.388, 6.367, 6.193], [10.344, 0.199, 11.513], [8.786, 3.986, 8.786], [4.925, 8.612, 6.271], [10.285, 4.319, 9.255], [4.45, 1.598, 8.762], [5.206, 7.167, 6.954], [7.53, 10.679, 11.684], [5.641, 7.363, 8.519], [8.546, 9.056, 5.353], [2.283, 9.625, 14.632], [4.771, 2.083, 7.249], [7.656, 3.997, 5.658], [1.333, 4.457, 9.72], [1.164, 9.407, 5.515], [3.706, 4.853, 7.849], [9.131, 0.048, 5.756], [4.663, 4.558, 9.141], [3.899, 6.18, 6.914], [7.908, 3.492, 10.033], [9.299, 10.493, 7.386], [7.332, 4.555, 11.105], [3.701, 0.745, 10.795], [5.611, 3.895, 14.304], [9.624, 7.906, 7.472], [8.994, 0.584, 12.32], [9.025, 10.456, 13.815], [9.575, 3.617, 12.976], [2.136, 9.301, 11.208], [0.422, 7.996, 5.107], [1.655, 0.584, 9.389], [4.844, 9.617, 12.202], [5.954, 7.078, 10.142], [3.931, 3.467, 7.017], [6.352, 2.299, 7.117], [4.395, 0.877, 6.206], [0.125, 0.099, 5.049], [2.744, 9.601, 5.256], [9.416, 3.737, 14.598], [0.894, 10.079, 10.457], [9.46, 7.758, 5.837], [9.07, 2.183, 12.471], [7.792, 2.586, 6.463], [8.871, 6.288, 5.617], [6.631, 8.464, 10.754], [8.515, 4.647, 12.272], [1.924, 6.819, 16.112], [8.246, 1.367, 5.474], [3.346, 10.132, 11.964], [8.867, 2.793, 7.675], [1.339, 5.575, 10.928], [2.251, 5.004, 8.548], [7.91, 5.144, 7.998], [2.767, 6.776, 14.734], [3.472, 9.816, 8.029], [10.482, 9.159, 9.514], [2.13, 2.841, 18.037], [6.881, 6.206, 16.168], [1.79, 9.984, 23.717], [3.48, 6.473, 20.066], [3.512, 10.055, 20.1], [7.542, 10.088, 16.024], [9.878, 5.942, 16.128], [7.033, 6.486, 23.719], [6.063, 6.445, 19.849], [8.959, 8.189, 17.852], [2.105, 8.234, 21.9], [9.848, 9.989, 23.667], [9.844, 6.493, 23.674], [6.547, 6.556, 13.429], [4.091, 5.855, 14.849], [5.885, 1.236, 23.288], [4.635, 4.744, 21.707], [8.477, 6.49, 22.197], [8.712, 1.211, 18.19], [5.004, 8.235, 19.613], [4.635, 1.237, 21.702], [7.36, 4.738, 21.904], [7.474, 6.428, 18.334], [7.359, 1.238, 21.903], [8.73, 6.582, 20.018], [4.591, 6.496, 23.665], [1.02, 8.334, 17.968], [1.335, 4.821, 17.885], [5.889, 4.738, 23.291], [4.978, 1.243, 19.626], [7.359, 8.238, 21.906], [4.87, 4.76, 19.589], [2.108, 1.236, 21.9], [9.887, 1.238, 21.713], [9.847, 2.988, 23.668], [7.034, 9.988, 23.719], [2.105, 4.74, 21.894], [3.223, 9.986, 22.183], [4.592, 9.989, 23.656], [10.139, 1.258, 19.599], [2.213, 9.93, 18.541], [0.642, 1.236, 23.294], [9.886, 4.74, 21.714], [5.884, 8.237, 23.292], [0.788, 3.012, 19.671], [0.643, 4.737, 23.295], [1.154, 1.07, 18.143], [0.64, 8.235, 23.298], [0.769, 9.919, 19.957], [1.789, 6.483, 23.718], [8.739, 9.864, 19.984], [1.79, 2.99, 23.711], [4.007, 5.58, 17.827], [3.482, 3.035, 19.754], [5.015, 4.625, 16.325], [3.225, 6.488, 22.186], [8.475, 9.988, 22.196], [4.592, 2.989, 23.656], [10.201, 4.715, 19.594], [7.033, 2.988, 23.715], [6.843, 3.13, 16.329], [3.718, 0.921, 17.948], [8.477, 2.988, 22.194], [10.108, 8.215, 19.614], [3.224, 2.989, 22.181], [6.056, 2.91, 19.76], [8.822, 2.979, 20.095], [9.887, 8.235, 21.713], [3.593, 8.364, 18.161], [2.33, 6.623, 18.3], [7.592, 9.943, 18.236], [4.634, 8.236, 21.704], [4.103, 3.348, 10.569], [8.724, 8.012, 14.898], [5.915, 4.004, 11.661], [7.608, 3.012, 18.389], [0.786, 6.498, 19.715], [6.407, 8.214, 18.101], [3.623, 3.316, 16.691], [10.488, 7.898, 16.233], [3.298, 4.358, 12.293], [5.044, 1.317, 15.07], [7.919, 6.196, 14.608], [6.086, 10.029, 19.794], [4.791, 10.566, 16.518], [7.169, 5.996, 10.405], [6.621, 2.368, 14.671], [2.845, 10.352, 15.985], [4.96, 5.51, 12.79], [0.482, 4.421, 15.742], [6.248, 4.694, 18.061], [8.79, 4.734, 18.196], [0.355, 2.868, 16.722], [6.122, 0.963, 17.758]]}, "run_times": ["melt and quench of 2 cells with the learned potential PET-MAD, 64 runs (166 atoms): 2,055 to 4,814 s each on 4 vCPUs (AMD EPYC, Intel Xeon).", "r²SCAN relaxation, 128 runs (166 atoms): 116 to 928 s each on 16 vCPUs (AMD EPYC, Intel Xeon).", "HSE06 single point, 4 runs (166 atoms): 445 to 542 s each on 16 vCPUs (AMD EPYC)."]}